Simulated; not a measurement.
{"formula": "SnGe4O9", "space_group": "C2", "property": "orbital make-up of the electronic states", "method": {"name": "r²SCAN, with Löwdin's projections of the states", "program": "our DFT code", "known_error": "In our tests on 61 crystals, our DFT code and VASP agreed within 0.05 eV on a centre and 1 point on a share nine times in ten, but another choice of orbitals often changes a share by 10 to 60% of itself, and typically moves a centre by 0.1 eV, or by 0.3 for an early metal's d and 0.7 for a metal's p."}, "notes": ["Our DFT code projects the states on free atoms' orbitals, made orthogonal by Löwdin's method, and our own script averages over energy, so counts and shares are approximate.", "A shell's centre is the mean energy of the middle 80% of its filled states, over all its element's atoms, and its marks are the means around their 10% and 90% points. Its count includes its share of the bonds, so a formally empty shell has one too.", "What a shell has below the lowest energy that is counted, as in the 2s bands of N, O and F, is left out, so its count can be short.", "Energies are from the valence-band top, and states are counted down to −12 eV, or −17 for Sn 5s and Ge 4s. A shell may have gaps between its marks, so its centre is a mean and needn't be a level. Weight in a distant band can pull a mark far out, and the centre too.", "The shares of the highest filled and the lowest empty state are means over any states that are degenerate with them. Those within 0.3 eV can differ, since a flatter band nearby can outweigh that state.", "The rest of the states lies in shells that aren't named, such as most elements' outer s, or in no orbital, as between the atoms.", "These states are calculated without spin–orbit coupling, which would split Sn 5p.", "The remaining notes are on the crystal's structure and ground state.", "The gap in r²SCAN is typically 20 to 30% too narrow, by our tests."], "values": {"filled_shells": {"Sn 5s": {"electrons_per_atom": 1.8, "centre_eV": -3.15, "lower_mark_eV": -7.1, "upper_mark_eV": -0.1}, "Sn 5p": {"electrons_per_atom": 0.9, "centre_eV": -3.3, "lower_mark_eV": -5.6, "upper_mark_eV": -0.5}, "Ge 4s": {"electrons_per_atom": 0.6, "centre_eV": -8.27, "lower_mark_eV": -9.7, "upper_mark_eV": -5.0}, "Ge 4p": {"electrons_per_atom": 1.0, "centre_eV": -5.05, "lower_mark_eV": -7.5, "upper_mark_eV": -3.0}, "O 2p": {"electrons_per_atom": 5.0, "centre_eV": -3.26, "lower_mark_eV": -7.1, "upper_mark_eV": -1.2}}, "shares_within_0.3_eV_of_the_valence_band_top_percent": {"O 2p": 51, "Sn 5s": 38, "Sn 5p": 6, "Ge 4p": 1, "Ge 4s": 1, "the rest": 3}, "shares_within_0.3_eV_of_the_conduction_band_bottom_percent": {"Sn 5p": 45, "Ge 4s": 19, "O 2p": 15, "Ge 4p": 5, "Sn 5s": 1, "the rest": 14}, "shares_of_the_highest_filled_state_percent": {"O 2p": 51, "Sn 5s": 39, "Sn 5p": 6, "Ge 4p": 1, "the rest": 3}, "shares_of_the_lowest_empty_state_percent": {"Ge 4s": 43, "O 2p": 21, "Sn 5p": 11, "Sn 5s": 3, "Ge 4p": 3, "the rest": 18}}, "structure": {"cell": {"a": 7.385, "b": 11.504, "c": 4.645, "beta": 114.76}, "sites": [["Sn", "2a", 0, 0, 0], ["Ge", "2a", 0, 0.708, 0], ["Ge", "2b", 0, 0.5318, 0.5], ["Ge", "4c", 0.2198, 0.3108, 0.3185], ["O", "2a", 0, 0.2709, 0], ["O", "4c", 0.1059, 0.8385, 0.8445], ["O", "4c", 0.1307, 0.5981, 0.8642], ["O", "4c", 0.1983, 0.4434, 0.4966], ["O", "4c", 0.22, 0.7045, 0.3933]], "relaxed_in": "r²SCAN", "starting_structure": "a calculated one from the Open Quantum Materials Database"}, "ground_state": {"method": "r²SCAN", "program": "our DFT code", "energy_above_hull_meV_per_atom": 73, "magnetic_order": "none"}, "run_times": {"this_property": ["Our DFT code, r²SCAN single point with density of states (14 atoms, 150 k-points, 1,300-point k-mesh for the density of states): 43 s on 16 vCPUs (AMD EPYC)."]}}